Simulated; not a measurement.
{"formula": "CaYNi4", "space_group": "F-43m", "property": "Bader charges", "method": {"name": "r²SCAN, with Bader's analysis of the density", "program": "our DFT code", "known_error": "In our tests on over 100 crystals, our DFT code's and VASP's mean charges of an element differed by 0.01 e in the median, and by about 0.3 e at most, in perchlorates, where our DFT code's match a calculation with all the electrons."}, "notes": ["A Bader charge is not an oxidation state: in a salt it's usually smaller, and in an alloy it also counts how the atoms share the space.", "Our own script averages the atoms' charges, and gives any maximum of the density on a bond between two like atoms of a non-metal or metalloid to those atoms.", "Electrons between the atoms, as in an electride, count as an atom's unless the density has a maximum there."], "caution": "The crystal's structure or ground state is in some doubt; see the notes after the results.", "values": {"mean_charges_e": {"Ca": 1.22, "Y": 1.51, "Ni": -0.68}, "mean_basin_volumes_Å3": {"Ca": 12.0, "Y": 14.9, "Ni": 15.8}}, "structure": {"cell": {"a": 7.113}, "sites": [["Ca", "4a", 0, 0, 0], ["Y", "4c", 0.25, 0.25, 0.25], ["Ni", "16e", 0.6251, 0.6251, 0.6251]], "relaxed_in": "r²SCAN", "starting_structure": "a calculated one from the Open Quantum Materials Database"}, "ground_state": {"method": "r²SCAN", "program": "our DFT code", "energy_above_hull_meV_per_atom": 29, "magnetic_order": "ferromagnetic", "kind_of_order_is_decided_in_this_method": false}, "notes_on_the_results": {"notes": ["The remaining notes are on the crystal's structure and ground state.", "The magnetic order is undecided, since the lowest states are too close to rank with confidence. DFT often gives a metal weak moments that the real one lacks, so this one's may not be real."]}, "run_times": {"this_property": ["Our DFT code, r²SCAN single point with Bader charges (6 atoms, 1,024 k-points, spin-polarised): 65 s on 4 vCPUs (AMD EPYC)."]}}